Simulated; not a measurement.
{"formula": "CsNaPaBr6", "space_group": "P-31c", "property": "effective masses", "method": {"name": "r²SCAN+rVV10 without spin–orbit coupling or phonons, as the bare bands' conductivity masses, averaged over each edge's carriers at 300 K", "program": "The DFT code and BoltzTraP2 26.3.1"}, "notes": ["A carrier's mass is the harmonic mean over directions.", "The distance to the next band is the least at one k-point, among the states within 0.1 eV of the edge.", "A density-of-states mass is that of one band with both spins which would hold as many carriers.", "The moments are held in their order, which a real crystal may have lost at 300 K. Another order, even of nearly the same energy, can halve or double a heavy mass.", "Values are capped at 50 mₑ. A heavier mass is only rough, and the interpolation's noise can make it far too light.", "In reality an actinide's 5f bands are much changed by spin–orbit coupling and by correlation, which are left out, so the figures for any edge that is made of them are only a rough guide.", "The remaining notes are on the crystal's structure and ground state.", "Few compounds of Pa have been made, so a missing competing phase is likelier than usual.", "A partly filled 5f shell has several states in r²SCAN, and a calculation can end in one that is up to 0.1 eV per atom above the lowest, with another gap and another ranking of the magnetic orders.", "r²SCAN puts the filled 5f levels of protactinium too high and the empty ones too low, so the real gap may be much wider than r²SCAN's, as it was by 1.5 to 2 eV in our tests of three dioxides.", "With spin–orbit coupling a gap in r²SCAN+rVV10 is usually too narrow, so it needn't be nearer the real one than the gap without.", "r²SCAN+rVV10 can choose the wrong magnetic order, or give one to a crystal that really has none."], "caution": "Some of these results are doubtful; see the notes after them.", "structure": {"cell": {"a": 7.423, "c": 15.668}, "sites": [["Cs", "2b", 0, 0, 0], ["Na", "2c", "1/3", "2/3", 0.25], ["Pa", "2d", "2/3", "1/3", 0.25], ["Br", "12i", 0.0125, 0.3745, 0.6456]], "relaxed_in": "r²SCAN+rVV10", "starting_structure": "a calculated one from the Alexandria database"}, "values": {"electron_mass_mₑ": "over 50", "electron_masses_by_direction_mₑ": {"in the ab plane": "over 50", "along c": "over 50"}, "electron_density_of_states_mass_mₑ": 15, "effective_density_of_conduction_states_at_300_K_per_cm3": 1.4e+21, "conduction_bottom_at": "Γ", "distance_to_the_next_conduction_band_of_its_spin_eV": 0.0, "distance_to_the_conduction_bottom_of_the_other_spin_eV": 0.42, "hole_mass_mₑ": "over 50", "hole_masses_by_direction_mₑ": {"in the ab plane": "over 50", "along c": "over 50"}, "hole_density_of_states_mass_mₑ": 21, "effective_density_of_valence_states_at_300_K_per_cm3": 2.5e+21, "valence_top_at": "Γ", "distance_to_the_next_valence_band_of_its_spin_eV": 0.0, "distance_to_the_valence_top_of_the_other_spin_eV": 2.48}, "ground_state": {"method": "r²SCAN+rVV10", "program": "dft", "energy_above_hull_meV_per_atom": 48, "magnetic_order": "ferromagnetic", "kind_of_order_is_decided_in_this_method": false}, "notes_on_the_results": {"notes": ["Electrons, whose edge lies at Γ: 98 mₑ in the ab plane and 76 along c, with a harmonic mean of 90. Their density-of-states mass, that of one band with both spins which would hold as many carriers as all their valleys do, is 14.9 mₑ. At the edge's own wavevector, the next band of its spin lies 0.07 eV higher. Among the states within 0.1 eV of the edge, that vertical distance falls to zero. The other spin's edge lies about 0.42 eV higher.", "Holes, whose edge lies at Γ: 41000 mₑ in the ab plane and 23000 along c, with a harmonic mean of 33000. Their density-of-states mass, that of one band with both spins which would hold as many carriers as all their valleys do, is 21.3 mₑ. Two bands of one spin meet at the edge, to within 5 meV. The other spin's edge lies about 2.48 eV lower.", "The gap of these bands, 1.27 eV, is well under HSE06's, 3.39, so their edges may be other states than the real ones, or have other shapes.", "The interpolation failed our checks on a uniform k-mesh of 75 points, so these masses are from one of 256, with any finer points near the band edges.", "A check of the slopes at some points suggests that the interpolation makes the holes about 10% too light.", "The remaining notes are on the crystal's structure and ground state.", "The ground state's moments on protactinium are the spins alone, without the orbital moments that spin–orbit coupling brings. The real moments on protactinium, and their order, may be quite different, or they may vanish.", "The magnetic order is undecided, since the lowest states are too close to rank with confidence. The spins lie 7.4 Å or more apart and hardly couple, so they would be paramagnetic at all but the lowest temperatures."], "on_the_method": {"known_error": "We have no test on magnets or on bands as narrow as its electrons' and holes', whose masses depend strongly on the functional, and whose real carriers often hop as small polarons."}}, "run_times": {"this_property": ["r²SCAN+rVV10 single point with band energies, 9 runs (18 atoms, 75 k-points, spin-polarised): from 21 s (bands at 12 k-points) to 1.9 min (bands at 320 k-points) on 16 vCPUs, summing to 9.4 min.", "BoltzTraP2, band interpolation and Boltzmann transport, 2 runs (18 atoms, 20 bands): 6 s (15 irreducible k-points) and 10 s (85 irreducible k-points) on 4 vCPUs (AMD EPYC).", "Together these used 2.5 vCPU-hours."]}}